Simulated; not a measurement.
{"formula": "SrTiO3", "space_group": "Pm-3m", "property": "point defect", "of": {"defect": "Ru on Sr's site"}, "method": {"name": "DD-RSH-CAM supercell at one k-point, with the atoms relaxed from where r²SCAN left them after a search in PBEsol, and corrected for its size", "program": "VASP 6.6.1, with our DFT code for the band gap and the permittivities, and pydefect 0.10.1 for the correction", "known_error": "Only four levels of V to Ni in semiconductors were checked, which were 0.5 eV from measured ones on average and up to 1.2; those tests had no relaxation in the hybrid and no 4d or 5d guest. This method failed a later check on impurities of many sorts, though it would have passed without the cases in Ge. It missed 6 of 24 measured levels, and we allowed at most a fifth. With each missed one put at a band edge, it was off by 19% of the gap on average, and a guess of mid-gap by 28%. That leaves out 82 more, which it hadn't settled or hadn't been run for. Of the 17 in hosts other than Ge it missed 3, and was off by 14%, against that guess's 25%."}, "notes": ["Charges from +4 to −2 were calculated, in a supercell of 60 atoms whose images lie 9.6 Å apart. There, at one mean-value k-point, away from Γ, VASP relaxed 33 defect structures with PBEsol, and then, with r²SCAN, the best at each charge that the defect held. A relaxation stops, often at its first step in the second functional, once it is predicted to gain under 4 meV more in the first or 8 meV in the second, and that gain is counted. One that runs out of steps may have up to 50 meV left. The size correction (after Kumagai and Oba) uses a static permittivity taken as over 200. In our DFT code's perturbation theory with r²SCAN a polar vibration is imaginary, at 87i cm⁻¹, so the crystal has no static permittivity of its own, and that vibration is taken as real and very soft.", "The remaining notes are on the crystal's structure and ground state.", "The gap in r²SCAN is typically 20 to 30% too narrow, by our tests."], "caution": "Some of these results are doubtful; see the notes after them.", "values": {"host_band_gap_eV": 4.26, "stable_charges": [4, 3, 2, 1, 0, -1, -2], "further_charges_may_be_stable": true, "transition_levels": [{"charges": "+4/+3", "above_valence_band_eV": 0.68, "below_conduction_band_eV": 3.58}, {"charges": "+3/+2", "above_valence_band_eV": 0.83, "below_conduction_band_eV": 3.43}, {"charges": "+2/+1", "above_valence_band_eV": 1.96, "below_conduction_band_eV": 2.3}, {"charges": "+1/0", "above_valence_band_eV": 2.8, "below_conduction_band_eV": 1.47}, {"charges": "0/-1", "above_valence_band_eV": 3.75, "below_conduction_band_eV": 0.51}, {"charges": "-1/-2", "above_valence_band_eV": 4.06, "below_conduction_band_eV": 0.21}], "capture_of_a_carrier": {"charge_before": 2, "captures": "electron", "zero_phonon_line_eV": 2.3, "relaxation_energy_eV": 1.02, "mean_phonon_energy_meV": 74, "huang_rhys_factor": null, "classical_barrier_to_nonradiative_capture_eV": 0.4, "emission_peak_if_radiative_eV": 1.28, "emission_width_at_300_K_eV": 0.69}}, "structure": {"cell": {"a": 3.907}, "sites": [["Sr", "1a", 0, 0, 0], ["Ti", "1b", 0.5, 0.5, 0.5], ["O", "3c", 0, 0.5, 0.5]], "relaxed_in": "r²SCAN", "starting_structure": "a measured one from the Crystallography Open Database"}, "ground_state": {"method": "r²SCAN", "program": "our DFT code", "energy_above_hull_meV_per_atom": 0, "magnetic_order": "none"}, "notes_on_the_results": {"notes": ["The perfect crystal gains by a distortion that a defect or a carrier set off in the larger supercell, so it is probably unstable at 0 K, and these numbers are for the undistorted form.", "VASP then relaxed the perfect cell and seven of the defect's structures in DD-RSH-CAM, on the same lattice. The perfect cell's atoms hardly moved. The valence-band top is the perfect cell's highest level, moved by r²SCAN's step from its k-point to the true top, and the gap of 4.3 eV is DD-RSH-CAM's by our DFT code. DD-RSH-CAM's share of exact exchange falls from 100% at short range to 18% at long range, which is the inverse of the crystal's electronic permittivity, and is half way between at 0.3 Å. Where a band edge is made of d levels whose shell isn't full, DD-RSH-CAM's gap can be far too wide: by 1 to 3 eV in the monoxides from MnO to NiO (Liu et al., 2020, J. Phys.: Condens. Matter 32, 015502). In our tests it is 0.7 eV too wide in TiO₂, whose shell is empty, and in LiCoO₂, whose cobalt has no moment, it is 6.5 eV where HSE06 gives 4.2.", "With r²SCAN, VASP also ran the states that are stable or nearly so in a larger supercell, of 130 atoms whose images lie 12.4 Å apart, but at a charge of −1, a distortion arises there by which the perfect crystal itself gains 0.06 eV. In that cell the formation energy differs from the first cell's by roughly −0.1 eV at a charge of 0, −0.2 eV at a charge of +2, −0.3 eV at a charge of +4, −0.2 eV at a charge of −2, −0.1 eV at a charge of −1, −0.1 eV at a charge of +1 and −0.1 eV at a charge of +3. That includes the effect of the cell's size, and where a state distorts the crystal, it is counted from the perfect crystal with that distortion. All these states keep the first cell's energies, which are less sure than usual, and the undistorted crystal is probably unstable at 0 K.", "As the Fermi level rises through the gap, the defect's charge goes from +4 to +3, then +2, then +1, then 0, then −1, then −2. (+4/+3) lies 0.68 eV above the valence-band top and 3.58 eV below the conduction-band bottom. (+3/+2) lies 0.83 eV above the valence-band top and 3.43 eV below the conduction-band bottom. (+2/+1) lies 1.96 eV above the valence-band top and 2.30 eV below the conduction-band bottom. (+1/0) lies 2.80 eV above the valence-band top and 1.47 eV below the conduction-band bottom. (0/−1) lies 3.75 eV above the valence-band top and 0.51 eV below the conduction-band bottom. (−1/−2) lies 4.06 eV above the valence-band top and 0.21 eV below the conduction-band bottom.", "Counting from the valence-band top, the study from r²SCAN's energies, in HSE06's gap of 3.3 eV, has (+4/+3) at 0.73 eV; (+3/+2) at 1.17 eV; (+2/+1) at 1.77 eV; (+1/0) at 2.22 eV; (0/−2) at 3.21 eV. That puts (+4/+3) 2.60 eV, (+3/+2) 2.17 eV, (+2/+1) 1.57 eV, (+1/0) 1.12 eV and (0/−2) 0.12 eV below HSE06's conduction-band bottom.", "At a charge of 0, it has 5 O at 1.98 to 2.15 Å, where Sr had 12 O at 2.76 Å (of which 7 O are now 3.19 to 3.82 Å away), and lies 1.1 Å off the site. At a charge of −1, with one unpaired electron and 82% of the atoms' spin on one Ru, it has 4 O at 2.05 to 2.12 Å, where Sr had 12 O at 2.76 Å (of which 8 O are now 3.28 to 4.12 Å away), and lies 1.5 Å off the site. At a charge of +1, with one unpaired electron and 96% of the atoms' spin on one Ru, it has 5 O at 1.94 to 2.09 Å, where Sr had 12 O at 2.76 Å (of which 7 O are now 3.15 to 3.77 Å away), and lies 1.0 Å off the site. At a charge of −2, it has 4 O at 2.10 Å, where Sr had 12 O at 2.76 Å (of which 8 O are now 3.35 to 4.21 Å away), and lies 1.7 Å off the site. At a charge of +2, with two unpaired electrons and 85% of the atoms' spin on one Ru, it has 5 O at 1.90 to 2.05 Å, where Sr had 12 O at 2.76 Å (of which 7 O are now 3.19 to 3.77 Å away), and lies 1.0 Å off the site.", "The defect's own relaxation in DD-RSH-CAM gained 0.15 eV at +4, 0.16 eV at +3, 0.09 eV at +2, 0.16 eV at +1, 0.06 eV at 0, 0.05 eV at −1 and 0.06 eV at −2.", "At a charge of +2 the defect can capture an electron from the conduction-band bottom, which frees 2.30 eV. The atoms then move, by 13.1 amu^½ Å in mass-weighted distance, and give 1.02 eV to phonons, so the emission peaks at 1.28 eV. Of that relaxation, 0.39 eV is the correction for the cell's size, mostly for the ions' polarisation beyond it. The motion and its forces are only those within the cell. By the forces that set off that motion, the phonons' mean energy is 74 meV, and so the Huang–Rhys factor is 14. That makes the band 0.65 eV wide at half its height in the cold, and 0.69 eV at 300 K. The two states' parabolas cross 0.40 eV up, which is the classical barrier to capture without light. Any error in DD-RSH-CAM's gap passes into these energies. Stiff modes rule the phonons' mean energy, and far softer ones the atoms' motion, so that Huang–Rhys factor can't be trusted. This isn't the light of a transition within Ru's own d or f shells, which wasn't calculated. This hybrid's light wasn't checked against measurement.", "Where Ru has a partly filled d or f shell, its levels are less sure, since its starting structures and spins come from semilocal functionals, and a hybrid too can misplace such a shell. That near the conduction-band bottom, and at so high a charge, (−1/−2) may not lie in the gap at all, given the error of the correction for the cell's size.", "No charge more positive than +4 was calculated, though it may reach one, so a level may be missing. Each charge's spin was chosen at a k-point that splits degenerate levels, and in PBEsol unless another came close there, so a higher one may be the true one. An electron that might trap itself beside it wasn't sought. Only the nearest neighbours are listed, so longer bonds may be left out.", "In r²SCAN another spin lay about as low at a charge of +4 and +2. The hybrid may not have been run with that spin, so such a charge may be more stable than it seems here.", "The charge +3 is stable by only 0.07 eV, which is within this method's error, so it may not be stable at all.", "The functionals r²SCAN, HSE06 and DD-RSH-CAM agree that this defect can turn positive (a donor level) or negative (an acceptor level), but not on its charges: in r²SCAN it is stable at a charge of +4, +3, +2, +1, 0 and −2; in HSE06 and DD-RSH-CAM at +4, +3, +2, +1, 0, −1 and −2. A level counts here however deep it is, and needn't dope the crystal. Further charges may be stable in r²SCAN and DD-RSH-CAM. Of the levels that can be compared, (+3/+2) differs most: r²SCAN, HSE06 and DD-RSH-CAM put it 35%, 26% and 19% of the way up their gaps, and differ by 16% of the gap. These results aren't independent: each hybrid starts from r²SCAN's structures and spins and tries no other charge, and r²SCAN takes HSE06's band edges.", "Across a series of dopants on Sr's site in this crystal, r²SCAN, HSE06 and DD-RSH-CAM mostly agree on the trend of the levels that all three give as values. Among 10 dopants, 25 pairs of those levels have the same charges and lie at least 5% of the gap apart in some functional, and all three put 23 of these pairs in the same order. That leaves out any level that one of them doesn't settle, on which they may agree less. On whether a dopant can turn positive, negative, both or neither anywhere in the gap, they agree for 6 of the 7 whose stable charges all three give."]}, "run_times": {"this_property": ["Our DFT code, r²SCAN DFPT permittivity and Born charges with their ground state (5 atoms, 256 k-points, further k-points of its own for the field's response): 14 s on 4 vCPUs (Intel Xeon Platinum 8259CL).", "Our DFT code, RPA@r²SCAN dielectric matrix at one q-point with its ground state (5 atoms, 2×2×2 k-mesh, 535 empty bands, 150 eV screening cutoff): 4 s on 4 vCPUs (AMD EPYC).", "Our DFT code, DD-RSH-CAM single point (5 atoms, 128 k-points): 7 s on 16 vCPUs (AMD EPYC).", "Our DFT code, r²SCAN single point (5 atoms, 128 k-points): 6 s on 4 vCPUs (Intel Xeon Platinum 8259CL).", "Our DFT code, HSE06 single point (5 atoms, 128 k-points): 5 s on 16 vCPUs (AMD EPYC).", "Our DFT code, r²SCAN single point with band energies (5 atoms, 500 k-points, bands at 4 k-points): 4 s on 4 vCPUs (AMD EPYC).", "Our DFT code, r²SCAN DFPT Γ-point phonons, permittivity and Born charges with their ground state (5 atoms, 256 k-points, further k-points of its own for the field's response): 16 s on 4 vCPUs (Intel Xeon 6975P-C).", "pydefect, finite-size charge corrections, 50 runs: 2 to 3 s each on 4 vCPUs, summing to 1.9 min.", "Its runs, timed or not, include those on the perfect crystal, and the semilocal search for the defect's structures."]}}